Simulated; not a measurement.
{"formula": "NbV3O8", "space_group": "Cm", "property": "band gap", "method": {"name": "HSE06, without phonons or spin–orbit coupling", "program": "dft", "known_error": "In our tests on seven magnetic oxides of Ti or V, HSE06's gap was 0.9 to 2.2 eV wider than the measured one."}, "notes": ["Whether the gap is direct is judged in the zone of the magnetic cell, which is twice as large as the crystal's primitive cell and folds its bands.", "HSE06 can hold up moments and open a false gap in a compound that is really a metal, as many with one d electron or a mixed valence are.", "The remaining notes are on the crystal's structure and ground state.", "r²SCAN+U can choose the wrong magnetic order, or give one to a crystal that really has none."], "values": {"band_gap_eV": 2.22, "gap_type": "indirect", "least_direct_gap_eV": 2.28, "sizes_of_the_largest_moments_within_atomic_spheres_μB": {"V": 1.42, "O": 0.12}}, "structure": {"cell": {"a": 12.188, "b": 3.794, "c": 6.592, "beta": 106.46}, "sites": [["Nb", "2a", 0, 0, 0], ["V", "2a", 0.0996, 0, 0.5806], ["V", "2a", 0.2955, 0, 0.9723], ["V", "2a", 0.396, 0, 0.5442], ["O", "2a", 0.0636, 0, 0.2815], ["O", "2a", 0.1351, 0, 0.9065], ["O", "2a", 0.2496, 0, 0.6453], ["O", "2a", 0.3329, 0, 0.2887], ["O", "2a", 0.4617, 0, 0.9358], ["O", "2a", 0.5567, 0, 0.571], ["O", "2a", 0.8342, 0, 0.9838], ["O", "2a", 0.937, 0, 0.6281]], "relaxed_in": "r²SCAN+U (U = 1 eV on V)", "starting_structure": "a calculated one from the Materials Project"}, "ground_state": {"method": "r²SCAN+U", "program": "dft", "energy_above_hull_meV_per_atom": 27, "band_gap_eV": 1.08, "magnetic_order": "antiferromagnetic"}, "run_times": {"this_property": ["HSE06 single point with band energies (24 atoms, 24 k-points, bands at 2 k-points, spin-polarised): 11 min on 16 vCPUs (AMD EPYC)."]}}